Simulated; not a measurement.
{"formula": "CoFeP2O7", "space_group": "P1", "property": "magnetic ordering temperature, exchange couplings and magnons", "method": {"name": "r²SCAN+U (U = 2.3 eV on Co and 2.5 eV on Fe) fit to collinear orders' energies, with a classical Monte Carlo", "program": "The DFT code and UppASD 6.0.2", "known_error": "On oxides and fluorides with a U it was mostly too low, and came within a quarter of the measured ordering temperature for 7 of 9 in our first test but only 1 of 11 in a second, where it gave 0.1 to 2 times the measured one, and it was far too high for a ferromagnetic iodide."}, "notes": ["These values belong to the calculated collinear order, which may well not be the real one, and another order would have others.", "The couplings are from the energies of collinear orders, with the relaxed crystal held. 27 runs were made, in cells of up to 22 atoms. The k-meshes have 40 to 96 points.", "The Curie–Weiss temperature is much rougher than an ordering temperature, and can have the wrong sign where couplings compete.", "A coupling's neighbours are the number of such pairs that an atom of its first site has, on average.", "With a U the couplings and magnons may still be too strong. Classical spins order too low, which can hide that in the temperature.", "The remaining notes are on the crystal's structure and ground state.", "In our tests on oxides, the gap in r²SCAN with a U missed measured ones by 0.5 eV on average, and was about as often too wide as too narrow.", "r²SCAN+U can choose the wrong magnetic order, or give one to a crystal that really has none."], "caution": "Some of these results are doubtful; see the notes after them.", "structure": {"cell": {"a": 4.496, "b": 5.243, "c": 5.432, "alpha": 103.83, "beta": 97.75, "gamma": 98.6}, "sites": [["Co", "1a", 0, 0, 0], ["Fe", "1a", 0.0317, 0.369, 0.6108], ["P", "1a", 0.4172, 0.8991, 0.5319], ["P", "1a", 0.6012, 0.4642, 0.1043], ["O", "1a", 0.2368, 0.0551, 0.3836], ["O", "1a", 0.224, 0.7646, 0.6942], ["O", "1a", 0.2988, 0.3052, 0.9403], ["O", "1a", 0.5021, 0.6556, 0.3393], ["O", "1a", 0.7235, 0.065, 0.6831], ["O", "1a", 0.7804, 0.6278, 0.9597], ["O", "1a", 0.7908, 0.2941, 0.2272]], "relaxed_in": "r²SCAN+U (U = 2.3 eV on Co and 2.5 eV on Fe)", "starting_structure": "a calculated one from the Open Quantum Materials Database"}, "values": {"neel_temperature_K": null, "mean_field_temperature_K": null, "curie_weiss_temperature_K": -4.7, "model_keeps_the_order": null, "magnon_bandwidth_meV": null, "mean_spins_with_what_they_induce_μB": {"Co": 3.0, "Fe": 4.0}, "chief_couplings": [{"pair": "Co–Fe", "distance_Å": 3.19, "neighbours": 1, "spins": "parallel", "J_meV": 1.15}, {"pair": "Co–Fe", "distance_Å": 3.39, "neighbours": 1, "spins": "parallel", "J_meV": 0.77}, {"pair": "Co–Fe", "distance_Å": 3.51, "neighbours": 1, "spins": "opposed", "J_meV": -0.76}, {"pair": "Co–Fe", "distance_Å": 5.14, "neighbours": 1, "spins": "parallel", "J_meV": -0.1}, {"pair": "Co–Fe", "distance_Å": 5.22, "neighbours": 1, "spins": "opposed", "J_meV": -0.79}, {"pair": "Co–Co", "distance_Å": 6.38, "neighbours": 2, "spins": "opposed", "J_meV": -0.76}, {"pair": "Co–Co", "distance_Å": 6.57, "neighbours": 2, "spins": "parallel", "J_meV": -0.44}, {"pair": "Fe–Fe", "distance_Å": 6.38, "neighbours": 2, "spins": "opposed", "J_meV": -0.47}]}, "ground_state": {"method": "r²SCAN+U", "program": "dft", "energy_above_hull_meV_per_atom": 5, "magnetic_order": "antiferromagnetic"}, "notes_on_the_results": {"notes": ["They are fitted to E = −Σ J e·e over pairs of unit vectors, so a positive J favours parallel spins. There are 16 couplings, out to 6.6 Å, which take in those of longer bonds. Of the couplings, 8 are too small to tell from none, and taken as none. The fit has no separate term for 3 bonds within that reach. The fit misses the energies by 0.08 meV per spin, where those energies span 4.2 meV per spin. So large a misfit could hide weak couplings that matter, so the results are rough.", "All of one atom's couplings add up to: Co +4.01, Fe +4.31 meV. In such a sum each counts as positive where it favours this order. In the model, parallel spins lie 2.8 meV per spin above this order, with the structure held.", "Cooled in UppASD, the model ends in a spiral or canted state, 0.04 meV per spin below this order. That gain is 1.9% of the cooled state's energy. In that state the Co–Fe pairs at 5.22 Å that are opposed in this order have a mean cosine of −0.77, and the Co–Co pairs at 6.57 Å that are parallel in this order have a mean cosine of −0.05. The gain is under twice what the fit misses its own energies by, so it doesn't show which state is really lower.", "In a classical Monte Carlo (UppASD) the cooled state orders at 9.6 K, against 16 K in mean field. Since that state isn't the collinear order that was calculated, neither of its temperatures is given as a value.", "With the same couplings, quantum spins that all had one S would have mean-field and Curie–Weiss temperatures (S + 1)/S times as large as these classical ones. But the model's moments differ in size, and if the real spins do too, no such factor holds."]}, "run_times": {"this_property": ["r²SCAN+U single point, 25 runs (22 atoms, spin-polarised): from 12 s to 41 s (both of those: 40 k-points) on 16 vCPUs, summing to 9.2 min.", "r²SCAN+U single point, 2 runs (11 atoms, 96 k-points, spin-polarised): 33 to 34 s each on 4 vCPUs (AMD EPYC).", "UppASD, classical Heisenberg Monte Carlo temperature scan with the model's ground state (4 spins and 16 couplings per cell, supercells of some thousands of spins): 3.2 min on 16 vCPUs (AMD EPYC).", "Together these used 3.4 vCPU-hours."]}}